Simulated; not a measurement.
{"defect": "C in place of Si (an antisite)", "place": "3.4 Å into the 4H-SiC from interface 1, the Si face, (0001), of 4H-SiC under Al₂O₃", "stack": "Al₂O₃ on 4H-SiC(0001)", "series": ["C on the Si site of 4H-SiC in a stack of Al₂O₃ on 4H-SiC(0001), by its depth at interface 1, the Si face, (0001), of 4H-SiC under Al₂O₃"], "model": "The clean cell has 285 atoms and is 11.1 × 11.1 Å in the plane. It repeats 12 Å of 4H-SiC and 12 Å of amorphous Al₂O₃, with no vacuum. The cell is a periodic stack of 12 Å of 4H-SiC(0001), at its own r²SCAN lattice in the plane, and 12 Å of amorphous Al₂O₃, of about 3.1 g/cm³. The channel's two faces have 13 Si–O, 7 C–Al, 6 C–O, 2 C–H and 2 Si–H bonds. The film has just enough oxygen to close every shell. The learned potentials NEP89 and PET-MAD melted the film and cooled it over about 90 ps, with restraints that kept the faces' chosen bonds, the layers and a small dipole, and kept it from crystallising. It was chosen from several such quenches for a clean gap and a weak field in the channel, in r²SCAN. r²SCAN made and undid 12 defects in it, to let it settle, and relaxed its atoms and its period. A real interface has many local structures, and this is only one model. The disorder of so small a cell leaves a built-in field of about 0.9 V/nm in the film, in HSE06, which shifts its levels with depth.", "method": "Plane-wave PAW DFT in our DFT code, with waves that fade out about a cutoff of 510 eV and end at 561, the one k-point (¼, ¼, ¼) and 0.01 eV of Gaussian smearing. The meta-GGA r²SCAN and the screened hybrid HSE06 each relaxed all the atoms, at a fixed lattice. The learned potential PET-MAD, which knows no charge, relaxed 50 starts near this site and proposed 12 forms. Rough neutral single points, and then the relaxed states' orbitals, suggested which charges could be stable with the Fermi level between about -0.2 and 3.4 eV on HSE06's scale below. No charge past ±4 was tried, nor past ±2 in a cell that differs from the clean one only by an O atom or an added H. r²SCAN relaxed the likeliest forms, and some that were built by rule, with the charge +2, +1, 0, −1 or −2. In each charge that it held, it also relaxed any new form among the lowest two that another learned potential found from those forms and 32 or more distortions. That search had two rounds, whose starts and forms are counted together, repeats included. The second had more and other distortions, and handed up to twice as many forms to r²SCAN. HSE06 relaxed the lowest of them and further starts, with the charge +2, +1, 0, −1 or −2. Each charge's lowest state was then solved again, in every functional, with a free spin and a search for lower electronic states. A charge counts only if it stays at the defect. Its periodic images are removed by this study's own solution of Komsa and Pasquarello's model, with a Gaussian charge and a fitted dipole between layers of calculated permittivity, lined up at the far atoms. As a check, HSE06 relaxed each state again in a cell of twice the area, without that search. A layer's band edges are calculated apart, in the same functional on a k-mesh, and lined up by the potential at its inner atoms. They are the bulk material's, and lack a thin layer's confinement, though a monolayer's are those of the lone sheet. A crystal's have r²SCAN's shift from spin–orbit coupling, which nothing else has, and a glass's lie in the tails of its bands. No energy has vibrations or temperature.", "known_errors": "Against 10 measured levels of dangling bonds at Si and SiC under SiO₂, HSE06 was 0.58 eV off on average (28% of the gap). That failed our check, as it did no better between like cases than predicting no change. On Si its +1/0 levels were on average 0.31 eV too low (28%), and its 0/−1 levels 0.13 eV too high (12%). On SiC those of a C adatom over a second-layer C, which may not be the measured centre, were 2.01 eV too high (62%). On the hollow site, which was tried afterwards, its +1/0 level was 0.43 eV too low (13%), and its 0/−1 level 0.92 eV too high (28%). Against 46 measured levels of main-group defects in bulk crystals, placed in the middle of such stacks' channels, HSE06 gave a value for 43, and was 0.13 eV off on average (7% of the gap). That missed our marks, but beat predicting no change between like cases. Against 24 measured levels of transition metals placed likewise, HSE06 was 0.18 eV off on average (13% of the gap). That passed our check. Against 9 measured levels in insulators, which are less surely assigned, HSE06 gave a value for 7, and was 0.54 eV off on average (8% of the insulator's calculated gap), mostly too low. That missed our marks, but beat predicting no change between like cases. Against 36 measured valence offsets at insulators, HSE06 was 0.73 eV off on average (36% of their size), mostly too low. That missed our marks, but beat predicting no change between like cases. HSE06's isotropic hyperfine couplings were a median of 22% from 9 measured ones. That missed our marks, but beat predicting no change between like cases. This stack's HSE06 barrier for holes from 4H-SiC into amorphous Al₂O₃, at its (0001) face, is 0.25 eV (14%) under one laboratory's measurement. This stack's HSE06 barrier for electrons from 4H-SiC into amorphous Al₂O₃, at its (0001) face, is 0.89 eV (57%) under one laboratory's measurement. A 4×4 k-mesh moved r²SCAN's formation energies of seven defects by up to 0.03 eV (about 1%) in a stack on Si that is 12 Å wide, and a Si vacancy's by 0.18 eV (about 5%) in one of 11 Å. The search for forms had one round unless the method says two, and it can miss a lower one, above all in a glass. After one round, a harder search put some charge over 0.1 eV lower in r²SCAN in 18 of 70 random defects, by 0.55 eV on average (19% of those formation energies) and up to 1.3. After two, a third round did so in 8 of 50 others, by 0.47 eV on average (23% of those formation energies) and up to 1.0. A state with fewer than two unpaired electrons had our DFT code's light search for lower electronic states, and its standard one lowered none of 180 such states. In 139 defects, VASP's r²SCAN levels on the same structures differed by 0.02 eV on average (0.8% of the first layer's HSE06 gap).", "notes": ["At a level outside the gap of 4H-SiC, one of the two charges would in time give its carrier to those bands. It stays at the defect here, since this thin cell's gap is wider or its own atoms hold it."], "conventions": "Edges, levels and orbitals count from each functional's own valence edge of 4H-SiC, where that layer comes nearest to the defect. A formation energy has the Fermi level there, and exchanges atoms with graphite and Si. A solid element has its r²SCAN structure, a dense k-mesh, and no spin unless it's Cr, Mn, Fe, Co or Ni. Atoms keep their numbers in the clean stack. The near atoms' places count from the defect's centre, with z across the layers. Each is at its periodic image nearest that, so a bond may cross the cell's edge. An IAO charge is an atom's charge in our DFT code's intrinsic atomic orbitals. A distortion includes any shift of whole layers against each other, which so small a cell can exaggerate.", "the_site_in_the_clean_stack_in_HSE06": {"atoms": [{"atom": "Si117", "bonds_angstrom": ["C 1.885", "C 1.887", "C 1.892", "C 1.904"], "bond_angles_degrees": [108.6, 108.7, 109.0, 109.5, 110.4, 110.7], "iao_charge": 1.05}]}, "band_edges_eV": {"HSE06": {"4H-SiC": {"valence": 0.0, "conduction": 3.13}, "amorphous Al₂O₃": {"valence": -1.55, "conduction": 3.89}}, "HISS": {"4H-SiC": {"valence": 0.0, "conduction": 3.67}, "amorphous Al₂O₃": {"valence": -1.86, "conduction": 4.64}}, "TASK": {"4H-SiC": {"valence": 0.0, "conduction": 2.96}, "amorphous Al₂O₃": {"valence": -1.31, "conduction": 4.8}}, "r²SCAN": {"4H-SiC": {"valence": 0.0, "conduction": 2.6}, "amorphous Al₂O₃": {"valence": -1.15, "conduction": 3.22}}, "G₀W₀ from HSE06, in the bulk crystal, on HSE06's scale, with no like correction to the defect's levels": {"known_error": "G₀W₀'s edges aren't shown to be better than the hybrids'. It has no vertex terms or vibrations, its gap of Si is 1.41 eV, or 26% over the 1.12 measured at room temperature, and a start from r²SCAN made seven crystals' gaps 6 to 15% narrower.", "4H-SiC": {"valence": -0.68, "conduction": 3.01}}}, "lowest held charges as the Fermi level rises through the gap of 4H-SiC": {"HSE06": ["0"], "HISS": ["+1", "0"], "TASK": ["0"], "r²SCAN": ["0"]}, "charge_transition_levels": [{"charges": "+1/0", "eV": {"HSE06": -0.32, "HISS": 0.0, "TASK": -0.56, "r²SCAN": -0.5}, "against 4H-SiC": {"under the valence edge": ["HSE06", "TASK", "r²SCAN"], "in the gap": ["HISS"]}, "in_HSE06": {"both_charges_can_be_the_lowest": true, "mass_weighted_distortion_angstrom_root_u": 3.1, "note": "The two charges differ in their bonds, so the distortion and any relaxation energy include that rebonding, which may have a barrier.", "from the edges of 4H-SiC, eV": {"over_valence": -0.32, "under_conduction": 3.46}, "from the edges of amorphous Al₂O₃, eV": {"over_valence": 1.23, "under_conduction": 4.21}, "at the fixed atoms of charge +1": {"vertical_level_eV": 1.37, "relaxation_energy_eV": 1.69}, "eV in a cell of twice the area": -0.3}}, {"charges": "0/−1", "eV": {"HSE06": 3.64, "HISS": 4.03, "TASK": 3.34, "r²SCAN": 3.03}, "against 4H-SiC": {"over the conduction edge": ["HSE06", "HISS", "TASK", "r²SCAN"]}, "in_HSE06": {"both_charges_can_be_the_lowest": false, "mass_weighted_distortion_angstrom_root_u": 4.7, "note": "The two charges differ in their bonds, so the distortion and any relaxation energy include that rebonding, which may have a barrier.", "from the edges of 4H-SiC, eV": {"over_valence": 3.64, "under_conduction": -0.5}, "from the edges of amorphous Al₂O₃, eV": {"over_valence": 5.18, "under_conduction": 0.26}, "at the fixed atoms of charge −1": {"vertical_level_eV": 2.01, "relaxation_energy_eV": 1.63}, "eV in a cell of twice the area": 3.64}}, {"charges": "0/−2", "eV": {"HSE06": 3.39, "HISS": 3.83, "TASK": 3.09, "r²SCAN": 2.91}, "against 4H-SiC": {"over the conduction edge": ["HSE06", "HISS", "TASK", "r²SCAN"]}, "in_HSE06": {"both_charges_can_be_the_lowest": true, "mass_weighted_distortion_angstrom_root_u": 5.4, "note": "The two charges differ in their bonds, so the distortion and any relaxation energy include that rebonding, which may have a barrier.", "from the edges of 4H-SiC, eV": {"over_valence": 3.39, "under_conduction": -0.26}, "from the edges of amorphous Al₂O₃, eV": {"over_valence": 4.94, "under_conduction": 0.5}, "eV in a cell of twice the area": 3.41}}, {"charges": "−1/−2", "eV": {"HSE06": 3.15, "HISS": 3.63, "TASK": 2.85, "r²SCAN": 2.78}, "against 4H-SiC": {"over the conduction edge": ["HSE06", "r²SCAN"], "in the gap": ["HISS", "TASK"]}, "in_HSE06": {"both_charges_can_be_the_lowest": false, "mass_weighted_distortion_angstrom_root_u": 1.3, "from the edges of 4H-SiC, eV": {"over_valence": 3.15, "under_conduction": -0.01}, "from the edges of amorphous Al₂O₃, eV": {"over_valence": 4.7, "under_conduction": 0.74}, "at the fixed atoms of charge −2": {"vertical_level_eV": 2.31, "relaxation_energy_eV": 0.84}, "eV in a cell of twice the area": 3.17}}], "U = E(q+1) + E(q−1) − 2E(q), in eV, by q": {"0": {"HSE06": 3.96, "HISS": 4.02, "TASK": 3.9, "r²SCAN": 3.53}, "−1": {"HSE06": -0.49, "HISS": -0.39, "TASK": -0.49, "r²SCAN": -0.25}}, "charge_states": [{"charge": "+1", "formation_energy_eV": {"HSE06": 4.26, "HISS": 4.29, "r²SCAN": 4.49}, "in_HSE06": {"net_spin_moment_mu_B": 1, "atoms": [{"atom": "C286", "bonds_angstrom": {"C132": 1.518, "C102": 1.525, "C99": 1.526}, "bond_angles_degrees": [118.2, 119.3, 119.6], "iao_charge": 0.19}, {"atom": "C96", "bonds_angstrom": {"Si114": 1.843, "Si81": 1.844, "Si110": 1.848}, "bond_angles_degrees": [114.8, 114.9, 115.3], "iao_charge": -0.83, "iao_charge_in_the_clean_stack": -1.06}], "new_bonds_angstrom": {"C99–C286": 1.53, "C102–C286": 1.52, "C132–C286": 1.52}, "largest_move_of_a_host_atom_angstrom": {"within 5 Å": 0.36, "beyond": 0.14}, "hirshfeld_spins": {"C96": 0.52}, "hyperfine_couplings_MHz": [{"atom": "C96", "isotope": "C-13", "isotropic": 85.5, "principal_values": [26.8, 26.9, 202.8]}, {"atom": "Si114", "isotope": "Si-29", "isotropic": 29.8, "principal_values": [28.8, 29.2, 31.4]}, {"atom": "Si110", "isotope": "Si-29", "isotropic": 29.5, "principal_values": [28.6, 29.0, 31.0]}, {"atom": "Si81", "isotope": "Si-29", "isotropic": 29.4, "principal_values": [28.6, 28.8, 30.7]}], "localised_orbitals": [{"eV": 1.27, "spin": "down", "filling": 0.0, "share_on_the_near_atoms": 0.72, "largest_shares": {"C96": 0.31, "C286": 0.12, "C132": 0.05, "C102": 0.05}}, {"eV": 2.25, "spin": "up", "filling": 0.0, "share_on_the_near_atoms": 0.78, "largest_shares": {"C286": 0.35}}, {"eV": 2.57, "spin": "down", "filling": 0.0, "share_on_the_near_atoms": 0.67, "largest_shares": {"C286": 0.23, "C96": 0.2}}], "included_correction_for_periodic_images_eV": 0.1, "near_atoms_angstrom": {"C286": [-0.12, -0.44, 0.15], "C102": [1.07, -1.11, -0.53], "C132": [-0.05, -0.15, 1.64], "C99": [-1.49, -0.49, -0.52], "C96": [0.48, 1.94, -0.72], "Si141": [0.35, 1.64, 2.4], "Si120": [2.92, -0.7, 0.04], "Si87": [1.22, -1.2, -2.49], "Si113": [-2.92, 0.74, 0.06], "Si84": [-1.65, -0.49, -2.48], "Si144": [-1.75, -0.54, 2.48], "Si116": [0.82, -2.99, 0.05], "Si147": [1.28, -1.27, 2.52], "Si114": [2.15, 2.24, 0.0], "Si112": [-2.14, -2.26, 0.05], "Si110": [-0.86, 2.99, -0.02], "Si81": [0.44, 1.75, -2.56]}}, "change of HSE06's formation energy in a cell of twice the area, eV": -0.03, "higher_forms_without_the_electronic_search": {"HSE06": [{"eV_higher": 0.08, "net_spin_moment_mu_B": 1, "new_bonds_angstrom": {"C96–C286": 1.53, "C102–C286": 1.53, "C132–C286": 1.52}, "broken_bonds_angstrom": {"O159–Al221": 2.77}}], "r²SCAN": [{"eV_higher": 0.08, "net_spin_moment_mu_B": 1, "new_bonds_angstrom": {"C96–C286": 1.55, "C99–C286": 1.55, "C132–C286": 1.53}}, {"eV_higher": 0.15, "net_spin_moment_mu_B": 1, "new_bonds_angstrom": {"C96–C286": 1.54, "C99–C286": 1.54, "C102–C286": 1.53}}]}}, {"charge": "0", "formation_energy_eV": {"HSE06": 3.94, "HISS": 4.29, "r²SCAN": 3.99}, "in_HSE06": {"net_spin_moment_mu_B": 0, "atoms": [{"atom": "C286", "bonds_angstrom": {"C102": 1.66, "C99": 1.663, "C132": 1.674, "C96": 1.675}, "bond_angles_degrees": [108.9, 109.1, 109.4, 109.7, 109.8, 110.0], "iao_charge": 0.1}], "new_bonds_angstrom": {"C96–C286": 1.68, "C99–C286": 1.66, "C102–C286": 1.66, "C132–C286": 1.67}, "largest_move_of_a_host_atom_angstrom": {"within 5 Å": 0.26, "beyond": 0.1}, "included_correction_for_periodic_images_eV": 0.0, "near_atoms_angstrom": {"C286": [0.0, 0.0, 0.0], "C102": [1.13, -1.08, -0.56], "C99": [-1.51, -0.43, -0.55], "C132": [-0.01, 0.0, 1.67], "C96": [0.38, 1.53, -0.56], "Si141": [0.38, 1.69, 2.46], "Si120": [2.93, -0.69, 0.01], "Si144": [-1.69, -0.49, 2.45], "Si84": [-1.66, -0.47, -2.47], "Si116": [0.83, -2.9, 0.03], "Si87": [1.25, -1.19, -2.48], "Si112": [-2.09, -2.19, 0.03], "Si114": [2.1, 2.18, 0.02], "Si113": [-2.93, 0.76, 0.03], "Si81": [0.43, 1.69, -2.48], "Si110": [-0.84, 2.92, 0.0], "Si147": [1.26, -1.21, 2.49]}}, "change of HSE06's formation energy in a cell of twice the area, eV": -0.01}, {"charge": "−1", "formation_energy_eV": {"HSE06": 7.58, "HISS": 8.32, "r²SCAN": 7.02}, "in_HSE06": {"net_spin_moment_mu_B": 1, "atoms": [{"atom": "C286", "bonds_angstrom": {"C102": 1.57, "C99": 1.572, "C96": 1.573}, "bond_angles_degrees": [119.2, 119.3, 119.3], "iao_charge": -0.02}], "new_bonds_angstrom": {"C96–C286": 1.57, "C99–C286": 1.57, "C102–C286": 1.57, "O156–Al248": 2.06}, "largest_move_of_a_host_atom_angstrom": {"within 5 Å": 0.3, "beyond": 0.24}, "hirshfeld_spins": {"C286": 0.43, "C132": 0.07}, "hyperfine_couplings_MHz": [{"atom": "C286", "isotope": "C-13", "isotropic": 128.8, "principal_values": [68.7, 68.7, 248.9]}, {"atom": "C132", "isotope": "C-13", "isotropic": 48.6, "principal_values": [40.9, 40.9, 63.9]}, {"atom": "Si87", "isotope": "Si-29", "isotropic": -53.8, "principal_values": [-59.4, -51.6, -50.5]}, {"atom": "Si81", "isotope": "Si-29", "isotropic": -51.7, "principal_values": [-57.2, -49.5, -48.5]}], "localised_orbitals": [{"eV": 0.59, "spin": "up", "filling": 1.0, "share_on_the_near_atoms": 0.71, "largest_shares": {"C132": 0.44, "C286": 0.07}}, {"eV": 0.94, "spin": "down", "filling": 1.0, "share_on_the_near_atoms": 0.7, "largest_shares": {"C132": 0.53}}, {"eV": 2.14, "spin": "up", "filling": 1.0, "share_on_the_near_atoms": 0.75, "largest_shares": {"C286": 0.32, "C132": 0.15}}], "included_correction_for_periodic_images_eV": 0.05, "near_atoms_angstrom": {"C286": [0.0, 0.01, -0.5], "C102": [1.13, -1.07, -0.63], "C99": [-1.5, -0.42, -0.63], "C96": [0.38, 1.53, -0.64], "C132": [-0.01, 0.02, 2.24], "Si112": [-2.07, -2.15, 0.04], "Si120": [2.91, -0.69, 0.03], "Si116": [0.83, -2.87, 0.05], "Si113": [-2.9, 0.75, 0.04], "Si114": [2.08, 2.16, 0.02], "Si110": [-0.83, 2.9, 0.01], "Si84": [-1.67, -0.47, -2.52], "Si87": [1.26, -1.2, -2.52], "Si81": [0.43, 1.71, -2.53], "Si144": [-1.68, -0.47, 2.59], "Si141": [0.38, 1.72, 2.61], "Si147": [1.25, -1.2, 2.65]}}, "change of HSE06's formation energy in a cell of twice the area, eV": -0.01, "higher_forms_without_the_electronic_search": {"r²SCAN": [{"eV_higher": 0.3, "net_spin_moment_mu_B": 1, "new_bonds_angstrom": {"C99–C286": 1.58, "C102–C286": 1.58, "C132–C286": 1.58}}, {"eV_higher": 0.44, "net_spin_moment_mu_B": 1, "new_bonds_angstrom": {"C96–C286": 1.58, "C102–C286": 1.58, "C132–C286": 1.58}, "broken_bonds_angstrom": {"O159–Al221": 2.68}}]}}, {"charge": "−2", "formation_energy_eV": {"HSE06": 10.73, "HISS": 11.96, "r²SCAN": 9.8}, "in_HSE06": {"net_spin_moment_mu_B": 0, "atoms": [{"atom": "C286", "bonds_angstrom": {"C102": 1.6, "C99": 1.601, "C96": 1.602}, "bond_angles_degrees": [119.0, 119.1, 119.1], "iao_charge": -0.25}], "new_bonds_angstrom": {"C96–C286": 1.6, "C99–C286": 1.6, "C102–C286": 1.6, "O156–Al248": 2.04}, "largest_move_of_a_host_atom_angstrom": {"within 5 Å": 0.35, "beyond": 0.26}, "localised_orbitals": [{"eV": 1.27, "spin": "both", "filling": 1.0, "share_on_the_near_atoms": 0.68, "largest_shares": {"C132": 0.56}}, {"eV": 2.38, "spin": "both", "filling": 1.0, "share_on_the_near_atoms": 0.75, "largest_shares": {"C286": 0.32, "C102": 0.05}}], "included_correction_for_periodic_images_eV": 0.32, "near_atoms_angstrom": {"C286": [0.0, 0.01, -0.79], "C99": [-1.53, -0.43, -0.62], "C102": [1.15, -1.1, -0.63], "C96": [0.39, 1.56, -0.65], "C132": [-0.01, 0.02, 2.28], "Si112": [-2.07, -2.14, 0.04], "Si120": [2.9, -0.7, 0.03], "Si116": [0.84, -2.86, 0.05], "Si114": [2.06, 2.16, 0.02], "Si113": [-2.9, 0.74, 0.04], "Si84": [-1.61, -0.46, -2.49], "Si110": [-0.82, 2.89, 0.01], "Si87": [1.22, -1.17, -2.49], "Si81": [0.42, 1.66, -2.5], "Si144": [-1.68, -0.47, 2.59], "Si141": [0.38, 1.71, 2.62], "Si147": [1.24, -1.21, 2.66]}}, "change of HSE06's formation energy in a cell of twice the area, eV": 0.02, "higher_forms_without_the_electronic_search": {"r²SCAN": [{"eV_higher": 0.65, "net_spin_moment_mu_B": 0, "new_bonds_angstrom": {"C99–C286": 1.61, "C102–C286": 1.61, "C132–C286": 1.59}}, {"eV_higher": 0.84, "net_spin_moment_mu_B": 0, "new_bonds_angstrom": {"C96–C286": 1.61, "C99–C286": 1.6, "C132–C286": 1.61}}]}}], "to_add_to_HSE06's_formation_energies_eV": {"with Si from 4H-SiC that is in equilibrium with the element C": -0.55, "with C from 4H-SiC that is in equilibrium with the element Si": 0.55}, "HSE06's levels beyond that range, without the electronic search, eV": {"+2/+1": -0.39}, "charges_tried_and_not_held": {"r²SCAN": {"+2": "a hole lay in the stack's own filled states, wholly or in part"}}, "agreement_of_the_functionals": {"formation_energies_of_one_sign": "4 of 4"}, "run_times": ["r²SCAN relaxation in our DFT code, 28 runs (285 atoms): 49 to 647 s each on 16 vCPUs (AMD EPYC, AMD EPYC 9755, Intel Xeon, Intel Xeon 6975P-C, Intel Xeon Platinum 8124M).", "search of the defect's forms with the learned potential PET-MAD, 2 runs (285 atoms): 267 to 611 s each on 16 vCPUs (AMD EPYC, Intel Xeon).", "r²SCAN single point with a search for lower states in our DFT code, 5 runs (285 atoms): 80 to 214 s each on 16 vCPUs (AMD EPYC).", "r²SCAN rough single points on the proposed forms in our DFT code, 4 runs (285 atoms): 45 to 78 s each on 16 vCPUs (AMD EPYC, Intel Xeon).", "relaxations with a learned potential, and not DFT, 8 runs (285 atoms): 6 to 16 s each on one shared H100.", "HSE06 relaxation in our DFT code, 7 runs (285 atoms): 221 to 795 s each on 16 vCPUs (AMD EPYC, Intel Xeon, Intel Xeon 6975P-C).", "HSE06 single point with a search for lower states in our DFT code (285 atoms): 33 s on one H200.", "HSE06 single point with a search for lower states in our DFT code, 4 runs (285 atoms): 29 to 34 s each on one H100.", "HISS single point with a search for lower states in our DFT code, 4 runs (285 atoms): 418 to 1,053 s each on 32 vCPUs (AMD EPYC, Intel Xeon).", "HISS single point with a search for lower states in our DFT code (285 atoms): 75 s on one H200.", "TASK single point with a search for lower states in our DFT code, 5 runs (285 atoms): 85 to 505 s each on 16 vCPUs (AMD EPYC, Intel Xeon).", "HSE06 single point with a search for lower states in our DFT code, 3 runs (285 atoms): 638 to 1,554 s each on 32 vCPUs (Intel Xeon).", "HSE06 relaxation in our DFT code, 3 runs (570 atoms): 29 to 69 s each on one H100.", "HSE06 relaxation in our DFT code, 2 runs (570 atoms): 554 to 2,505 s each on 32 vCPUs (AMD EPYC, Intel Xeon)."]}